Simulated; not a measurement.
{"formula": "Cs6BrCl5", "space_group": "C2/m", "property": "Bader charges", "method": {"name": "r²SCAN+rVV10, with Bader's analysis of the density", "program": "our DFT code", "known_error": "In our tests on over 100 crystals, our DFT code's and VASP's mean charges of an element differed by 0.01 e in the median, and by about 0.3 e at most, in perchlorates, where our DFT code's match a calculation with all the electrons."}, "notes": ["A Bader charge is not an oxidation state: in a salt it's usually smaller, and in an alloy it also counts how the atoms share the space.", "Our own script averages the atoms' charges, and gives any maximum of the density on a bond between two like atoms of a non-metal or metalloid to those atoms.", "The remaining notes are on the crystal's structure and ground state.", "The gap of a halide in r²SCAN+rVV10 is typically 25 to 35% too narrow, by our tests."], "structure": {"cell": {"a": 8.542, "b": 14.794, "c": 8.54, "beta": 109.5}, "sites": [["Cs", "4i", 0.257, 0, 0.7467], ["Cs", "8j", 0.2443, 0.3294, 0.7455], ["Br", "2a", 0, 0, 0], ["Cl", "2d", 0, 0.5, 0.5], ["Cl", "4g", 0, 0.3325, 0], ["Cl", "4h", 0, 0.1637, 0.5]], "relaxed_in": "r²SCAN+rVV10", "starting_structure": "a calculated one from the Alexandria database"}, "values": {"mean_charges_e": {"Cs": 0.85, "Br": -0.83, "Cl": -0.85}, "mean_basin_volumes_Å3": {"Cs": 40.1, "Br": 47.0, "Cl": 39.9}}, "ground_state": {"method": "r²SCAN+rVV10", "program": "our DFT code", "energy_above_hull_meV_per_atom": 41, "magnetic_order": "none"}, "notes_on_the_results": {"notes": ["The basins leave out 4% of the cell, where the density is under 0.001 electrons per bohr³."]}, "run_times": {"this_property": ["Our DFT code, r²SCAN+rVV10 single point with Bader charges (12 atoms, 100 k-points): 25 s on 16 vCPUs (Intel Xeon)."]}}